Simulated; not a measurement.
{"formula": "V4WMn5", "space_group": "P4/mmm", "property": "magnetic ground state among collinear orders", "method": {"name": "r²SCAN", "program": "dft", "known_error": "On metals of V to Ni other than oxides and halides in our tests, it told rightly whether a magnet has a net moment or is an antiferromagnet in 82 of 96, made strong magnets' net moments 14% too large on average, and gave moments to 13 of 22 that have no magnetic order. Its competing phases and elements may have used any of our builds. Put on one zero, their energies agreed within 0.13 meV per atom in nine of ten, but about one magnetic run in fifty ended in another state."}, "notes": ["The moments are spins alone, and a site's is that within a sphere whose radius is about 0.4 of its atom's shortest bond.", "A label such as V1 counts that element's sites, in the structure's order.", "The values with spin–orbit coupling rest on a further run, with no atom moved and the spins started along c. All the others leave it out.", "The polarisation is averaged over about 0.1 eV.", "Moments that are too large can reverse the polarisation's sign, as they do in iron.", "In our tests r²SCAN made most magnetic metals' net moments too large, a few by over half. A weak moment can be several times too large, and even a large one may not be real.", "r²SCAN's large moments on V made several metals' volumes over 5% too large in our tests."], "caution": "Some of these results are doubtful; see the notes after them.", "structure": {"cell": {"a": 2.963, "c": 15.102}, "sites": [["V", "2g", 0, 0, 0.2021], ["V", "2g", 0, 0, 0.4007], ["W", "1a", 0, 0, 0], ["Mn", "1d", 0.5, 0.5, 0.5], ["Mn", "2h", 0.5, 0.5, 0.1062], ["Mn", "2h", 0.5, 0.5, 0.3027]], "relaxed_in": "r²SCAN", "starting_structure": "a calculated one from the Alexandria database"}, "values": {"magnetic_order": "ferrimagnetic", "kind_of_order_is_decided_in_this_method": true, "net_moment_μB_per_formula_unit": 2.48, "magnetisation_T": 0.22, "site_moments_μB": {"V1": -1.85, "V2": -1.95, "W": -0.58, "Mn1": 2.65, "Mn2": 2.36, "Mn3": 2.65}, "spin_polarisation_at_fermi_level_percent": 39, "with_spin_orbit": {"sizes_of_spin_moments_μB": {"V": 1.91, "W": 0.58, "Mn": {"from": 2.37, "to": 2.65}}, "net_spin_moment_μB_per_formula_unit": 2.43}, "without_it_on_the_same_k_points": {"sizes_of_spin_moments_μB": {"V": {"from": 1.86, "to": 1.96}, "W": 0.58, "Mn": {"from": 2.36, "to": 2.66}}, "net_spin_moment_μB_per_formula_unit": 2.44}, "list_of_orders": [{"order": "the ground state's order (spins opposed in all of the Mn2–V1 pairs at 2.55 Å, none of the Mn1–Mn3 pairs at 2.98 Å and none of the Mn2–Mn2 pairs at 3.21 Å)", "energy_meV_per_magnetic_atom": 0}, {"order": "spins opposed in all of the Mn2–V1 pairs at 2.55 Å, none of the Mn1–Mn3 pairs at 2.98 Å and all of the Mn2–Mn2 pairs at 3.21 Å", "energy_meV_per_magnetic_atom": 14.3}, {"order": "spins opposed in all of the Mn2–V1 pairs at 2.55 Å, half of the Mn1–Mn3 pairs at 2.98 Å and all of the Mn2–Mn2 pairs at 3.21 Å (1.8 μB on only 3/4 of the V)", "energy_meV_per_magnetic_atom": 95}]}, "ground_state": {"method": "r²SCAN", "program": "dft", "energy_above_hull_meV_per_atom": 61}, "notes_on_the_results": {"notes": ["By their coarse meshes of k-points, the list's energies can be several meV off.", "Spins are opposed in all of the Mn2–V1 pairs at 2.55 Å and in all of the Mn3–V2 pairs at 2.57 Å.", "This is the lowest state found from 82 collinear starts. The list's distances and energies, per V or Mn atom, are from rougher runs with fewer k-points, on the structure relaxed from parallel spins. Some spins of a parallel start turned over by themselves, so there is no relaxed parallel state to compare with. The list leaves out the state without moments, which lies at +184."]}}